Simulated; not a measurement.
{"formula": "Cu15Si4", "space_group": "I-43d", "property": "lattice thermal conductivity", "of": {"temperature_K": 300}, "method": {"name": "the phonons' Boltzmann equation with three-phonon, four-phonon and isotope scattering but none by electrons, and wave-like tunnelling between branches, on forces from r²SCAN", "program": "The DFT code, phono3py 4.13 and FourPhonon 1.3, with our own scripts for the force constants", "known_error": "In our test on six metals, against the lattice's part in published calculations that have the electrons' scattering, three came within 15% and three were about 2 to 4 times too high, and four carbides and nitrides that we checked for their high values were 4 to 9 times too high."}, "notes": ["The conductivity is a mean over directions, for the perfect lattice as it is at 0 K, whether or not that survives to this temperature.", "The force constants were fitted to the forces in 38 randomly displaced supercells, without the long-range forces of Born charges, which need a gap.", "In r²SCAN the crystal has no gap, or one of under 0.1 eV. Heat that electrons carry, which is most of a good metal's, is left out, and so is their scattering of phonons. In our test, InAs, InSb and black phosphorus, whose calculated gaps are under 0.1 eV, came within 13% of their measured conductivities. Cu, TiC and θ-TaN came within 15% of the lattice's part in published calculations that have that scattering, but W was 4 times as high. Al was about 2 to 3.5 times as high as published even without it. TiN, HfN, TaC and NbC, which were checked for their high values, were 4 to 9 times as high as published lattice parts.", "The strongest bonds set the cubic forces' share, which says little of a loosely held atom.", "The carriers' medians are weighted by the heat that each mode carries, and that of the free path needn't be the product of the other two. These medians follow whichever modes still carry the heat, so more scattering can raise them.", "Branches are counted from the lowest at each wavevector.", "The phonons' mesh has 125 wavevectors, and a listed mode's share of the heat is that of all its equivalent wavevectors together. The modes nearest Γ also stand for the longer waves that the mesh misses, so their shares, and those of the lowest frequencies, depend on the mesh.", "Tunnelling between branches is in the conductivity, and is left out of the shares of the heat and of the medians.", "The grains' walls are taken to scatter every phonon.", "An element's sites are numbered in the order in which the structure lists them.", "The heat capacity and the diffusivity too are the vibrations' alone.", "The supercells' electrons are smeared by 0.2 eV, which weakens any anomaly that comes from the Fermi surface.", "Wavevectors q are in the reciprocal axes of the conventional cell."], "caution": "Some of these results are doubtful; see the notes after them.", "structure": {"cell": {"a": 9.613}, "sites": [["Cu", "12a", 0.375, 0, 0.25], ["Cu", "48e", 0.0388, 0.3874, 0.1626], ["Si", "16c", 0.2059, 0.2059, 0.2059]], "relaxed_in": "r²SCAN", "starting_structure": "a measured one from the Crystallography Open Database"}, "values": {"conductivity_W_per_m_K": 1.3, "isotopically_pure_conductivity_W_per_m_K": 1.3, "conductivity_in_100_nm_grains_W_per_m_K": 1.1, "frequency_below_which_heat_is_carried_in_100_nm_grains_cm-1": {"50%": 55, "90%": 126}, "percent_of_heat_by_the_lowest_three_branches_in_100_nm_grains": 48, "lattice_thermal_diffusivity_mm2_per_s": 0.39, "isochoric_heat_capacity_MJ_per_m3_K": 3.28, "heat_carriers": {"median_free_path_nm": 11, "median_speed_km_per_s": 2.2, "median_lifetime_ps": 4.6, "percent_of_heat_capacity_that_carries_half_the_heat": 0.32}, "frequency_below_which_heat_is_carried_cm-1": {"50%": 47, "90%": 114}, "percent_of_heat_by_frequency_cm-1": {"0 to 40": 37, "40 to 60": 28, "60 to 80": 13, "80 to 100": 8, "100 to 120": 4, "120 to 140": 3, "140 to 160": 1, "160 to 180": 1, "over 180": 4}, "percent_of_heat_by_branch": {"1": 30, "2": 21, "3": 2, "4": 1, "5": 2, "6": 13, "7 to 114": 31}, "modes_that_carry_the_most_heat": [{"branch": 1, "at": "q = (1/5, 1/5, 0)", "equivalent_wavevectors": 12, "frequency_cm-1": 24, "speed_km_per_s": 2.4, "lifetime_ps": 17, "percent_of_heat": 18.5}, {"branch": 2, "at": "q = (1/5, 1/5, 0)", "equivalent_wavevectors": 12, "frequency_cm-1": 29, "speed_km_per_s": 2.7, "lifetime_ps": 10, "percent_of_heat": 15.1}, {"branch": 6, "at": "q = (1/5, 1/5, 0)", "equivalent_wavevectors": 12, "frequency_cm-1": 55, "speed_km_per_s": 4.5, "lifetime_ps": 2.8, "percent_of_heat": 11.4}, {"branch": 9, "at": "q = (2/5, 0, 0)", "equivalent_wavevectors": 6, "frequency_cm-1": 70, "speed_km_per_s": 4.1, "lifetime_ps": 5.4, "percent_of_heat": 7.6}, {"branch": 1, "at": "q = (2/5, 1/5, 1/5)", "equivalent_wavevectors": 24, "frequency_cm-1": 42, "speed_km_per_s": 2.0, "lifetime_ps": 5.1, "percent_of_heat": 6.0}, {"branch": 13, "at": "q = (2/5, 1/5, 1/5)", "equivalent_wavevectors": 24, "frequency_cm-1": 86, "speed_km_per_s": 2.9, "lifetime_ps": 2.0, "percent_of_heat": 4.7}, {"branch": 2, "at": "q = (2/5, 1/5, 1/5)", "equivalent_wavevectors": 24, "frequency_cm-1": 45, "speed_km_per_s": 1.9, "lifetime_ps": 3.5, "percent_of_heat": 3.6}, {"branch": 1, "at": "q = (2/5, 2/5, 0)", "equivalent_wavevectors": 12, "frequency_cm-1": 45, "speed_km_per_s": 1.9, "lifetime_ps": 5.7, "percent_of_heat": 2.9}], "heat_capacity_weighted_anharmonic_linewidth_percent_of_frequency": 4.2, "cubic_forces_at_classical_thermal_displacements_percent_of_harmonic": 20, "four_phonon_percent_of_heat_carrying_phonons_scattering": 13, "tunnelling_percent_of_conductivity": 36}, "ground_state": {"method": "r²SCAN", "program": "dft", "energy_above_hull_meV_per_atom": 2, "magnetic_order": "none"}, "notes_on_the_results": {"notes": ["The conductivity would be 10% higher without four-phonon scattering, and unchanged in the relaxation-time approximation.", "Our own correction for the longest sound waves, which phono3py's mesh samples poorly, gives 15% of the conductivity.", "Tunnelling isn't calculated again for the mean values without four-phonon scattering, with one isotope of each element and in grains, but is held at 0.47 W/(m K).", "By the fitted force constants, the lowest optical mode at Γ is 45 cm⁻¹, with 97% of its kinetic energy on Cu (86% on Cu2 and 11% on Cu1); and the lowest mode of the waves that double the cell, at H, is 39 cm⁻¹, with 99% of its kinetic energy on Cu (75% on Cu2 and 25% on Cu1). Under 40 cm⁻¹ the fit can be off by tens of cm⁻¹, and can hide a weak instability.", "At 300 K its phonons are strongly damped. Heat then also shifts their frequencies, which is left out, and can change the value by a third or more.", "A separate calculation of its harmonic spectrum, by frozen waves, found no imaginary mode at its own wavevectors."]}, "run_times": {"this_property": ["Drawing of randomly displaced supercells: 2 s on 4 vCPUs (Intel Xeon).", "r²SCAN single point, 42 runs: from 77 s (152 atoms, 2×2×2 k-mesh) to 10 min (190 atoms, 36 k-points) on 16 vCPUs (AMD EPYC), summing to 2.2 h.", "phono3py and FourPhonon, phonon Boltzmann transport with three-phonon scattering and randomly sampled four-phonon processes, after a fit of force constants to given forces (38 atoms, 125 three-phonon q-points): 2.1 min on 16 vCPUs (AMD EPYC).", "Together these used 35 vCPU-hours."]}}